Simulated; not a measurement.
{"formula": "Ti2Ir3In2", "space_group": "R-3m", "property": "phonon-limited electrical resistivity", "method": {"name": "Harmonic phonons and their coupling to the electrons by linear response in r²SCAN, without spin–orbit coupling, and then the Boltzmann equation, whose result our own script scales to the converged plasma energy", "program": "dft", "known_error": "In our tests it gave 0.35 to 1.6 times the measured resistivities of 37 compounds, and typically 0.85 times."}, "notes": ["The mesh of phonons stands for a supercell 12 Å wide. The electrons' smearing of 0.4 eV, with which the phonons were calculated, can hide a weak charge-density wave. For the sums over the Fermi surface, the phonons and their coupling were interpolated onto a much denser mesh.", "The resistivity that is given without an axis is the inverse of the conductivity's mean over directions, the mean free path is a mean too, and the plasma energy a root mean square.", "Spin–orbit coupling is left out, which may matter with Ir.", "In our tests on 20 superconductors, λ in r²SCAN was typically 1.5 times the value inferred from experiment."], "caution": "Some of these results are doubtful; see the notes after them.", "structure": {"cell": {"a": 4.392, "c": 21.775}, "sites": [["Ti", "6c", 0, 0, 0.3795], ["Ir", "3a", 0, 0, 0], ["Ir", "6c", 0, 0, 0.261], ["In", "6c", 0, 0, 0.1298]], "relaxed_in": "r²SCAN", "starting_structure": "a guess, made by putting other elements into another crystal's structure, and relaxing or resizing it with learned potentials"}, "values": {"resistivity_300K_microohm_cm": 19, "resistivity_by_axis_300K_microohm_cm": {"a": 22, "c": 16}, "resistivity_rise_300K_percent_per_K": 0.36, "resistivity_77K_microohm_cm": 3.1, "resistivity_of_8nm_wire_along_best_of_three_axes_300K_microohm_cm": 36, "current_weighted_mean_free_path_300K_nm": 12, "drude_lifetime_300K_fs": 19, "electronic_thermal_conductivity_by_wiedemann_franz_300K_W_per_m_K": 38, "plasma_energy_eV": 3.7, "plasma_energy_by_axis_eV": {"a": 3.5, "c": 4.0}, "root_mean_square_fermi_speed_1e6_m_per_s": 0.48, "states_of_both_spins_at_fermi_level_per_eV_per_atom": 0.38, "electron_phonon_coupling_lambda": 0.25, "transport_electron_phonon_coupling": 0.24, "phonon_energy_below_which_half_of_the_transport_coupling_lies_meV": 14, "phonon_energy_below_which_half_of_the_resistivity_at_77K_lies_meV": 12}, "ground_state": {"method": "r²SCAN", "program": "dft", "energy_above_hull_meV_per_atom": 0, "magnetic_order": "none"}, "notes_on_the_results": {"notes": ["The density of states is averaged over much less than 0.1 eV, and a mean over that range differs from it.", "In μΩ cm, the resistivity is 1207 times the transport coupling, λ_tr, over the square of the plasma energy in eV, times 0.96 for how fully 300 K excites the phonons, and times 0.93 for the rest: the current favours the states that scatter least, and the bands change within kT of the Fermi level. The rise with temperature and the value at 77 K are by Ziman's formula, which at 77 K lay 10 to 80% above the full Boltzmann equation in our tests.", "The wire is a square one along c, the best of three directions at right angles, whose walls scatter every electron diffusely. Wires in other directions may differ: in our two tests on cubic metals, they gave up to 7% more in NiAl, and about twice as much in ReO₃.", "The mean free path isn't scaled to the converged plasma energy, and its convergence with the mesh for the Fermi surface wasn't checked. With an eighth of the points on the mesh for the Fermi surface, the resistivity comes out within 1%, and the wire's differs by under 1%. The full mesh's density of states is within 3% of the converged one. The phonons' own mesh wasn't refined. At q = (0, 0, 1.5) and q = (0.5, 0, 0.5) in the reciprocal axes of the cell that is given, where a distortion would double the primitive cell, the phonons are merely interpolated, so an instability there could be missed."]}, "run_times": {"this_property": ["r²SCAN single point, 2 runs (7 atoms): 7 s (108 k-points) and 26 s (864 k-points) on 4 vCPUs (Intel Xeon).", "r²SCAN relaxation (7 atoms, 338 k-points, 2 steps): 15 s on 4 vCPUs (Intel Xeon).", "r²SCAN DFPT electron–phonon coupling with its ground state, Boltzmann resistivity and Eliashberg equations (7 atoms, 432 k-points, 16-point q-mesh, 8,192-point fine k- and q-mesh): 8.9 min on 60 vCPUs (Intel Xeon).", "Together these used 9.0 vCPU-hours."]}}